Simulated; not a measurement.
{"formula": "Mg2MnTaO6", "space_group": "P1", "property": "band gap", "method": {"name": "HSE06, without phonons or spin–orbit coupling, but for the values that name the coupling", "program": "dft", "known_error": "In our tests on 44 magnetic insulators of 3d metals, HSE06 missed the measured gap, mostly an edge of absorption, by 0.7 eV on average, and was usually too wide."}, "notes": ["The least direct gap is taken within one spin.", "Excitations within a partly filled d shell can absorb light far below this gap.", "That is with the moments along c, and is only an estimate, since a magnet's band edges may be other states in the two methods.", "Coordinates of k are in the reciprocal axes of the conventional cell.", "The remaining notes are on the crystal's structure and ground state.", "r²SCAN+U can choose the wrong magnetic order, or give one to a crystal that really has none."], "caution": "The crystal's structure or ground state is in some doubt; see the notes after the results.", "structure": {"cell": {"a": 5.047, "b": 5.168, "c": 5.405, "alpha": 62.71, "beta": 89.7, "gamma": 61.67}, "sites": [["Mg", "1a", 0, 0, 0], ["Mg", "1a", 0.4957, 0.9979, 0.507], ["Mn", "1a", 0.2809, 0.429, 0.8741], ["Ta", "1a", 0.7842, 0.4231, 0.3769], ["O", "1a", 0.073, 0.2521, 0.1678], ["O", "1a", 0.1808, 0.2471, 0.6768], ["O", "1a", 0.4099, 0.5234, 0.1594], ["O", "1a", 0.5608, 0.526, 0.669], ["O", "1a", 0.7065, 0.8772, 0.2028], ["O", "1a", 0.8854, 0.9477, 0.6644]], "relaxed_in": "r²SCAN+U (U = 1.7 eV on Mn)", "starting_structure": "a calculated one from the Alexandria database"}, "values": {"band_gap_eV": 2.56, "gap_type": "indirect", "valence_top_at": "zone-boundary point k = (0, 0, 0.5)", "conduction_bottom_at": "zone-boundary point k = (0, 0.5, 0)", "least_direct_gap_eV": 2.74, "least_direct_gap_at": "zone-boundary point k = (0, 0.5, 0)", "band_gap_with_spin_orbit_eV": 2.56, "sizes_of_the_largest_moments_within_atomic_spheres_μB": {"Mn": 3.32}}, "ground_state": {"method": "r²SCAN+U", "program": "dft", "energy_above_hull_meV_per_atom": 44, "band_gap_eV": 1.14, "band_gap_with_spin_orbit_eV": 1.14, "magnetic_order": "ferromagnetic", "kind_of_order_is_decided_in_this_method": false}, "notes_on_the_results": {"notes": ["Both edges belong to the majority spin.", "Spin–orbit coupling doesn't change the gap in r²SCAN+U on this structure, and so is taken not to change HSE06's.", "The remaining notes are on the crystal's structure and ground state.", "The magnetic order is undecided, since the lowest states are too close to rank with confidence.", "The gap depends on the order: in r²SCAN+U and on the same k-points, another state, with opposed spins and no net moment, has a gap that is 0.42 eV wider."]}, "run_times": {"this_property": ["HSE06 single point with band energies (10 atoms, 4×4×4 k-mesh, bands at 2 k-points, spin-polarised): 30 s on 16 vCPUs (AMD EPYC)."]}}